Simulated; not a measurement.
{"formula": "BaNd2MnS5", "space_group": "I4/mcm", "property": "lattice thermal conductivity", "of": {"temperature_K": 300}, "method": {"name": "the phonons' Boltzmann equation with three-phonon, four-phonon and isotope scattering but none by spins, and wave-like tunnelling between branches, on forces from r²SCAN", "program": "Our DFT code, phono3py 4.13 and FourPhonon 1.3, with our own scripts for the force constants", "known_error": "In our test of r²SCAN near 300 K on 44 crystals that are bonded in three dimensions, it lay typically 13% above single crystals' measured values and 50% above polycrystals', and one in ten was off by a factor of 2. None of those was a metal or a magnet, or held hydrogen."}, "notes": ["The conductivity is a mean over directions, for the perfect lattice as it is at 0 K, whether or not that survives to this temperature.", "The force constants were fitted to the forces in 66 randomly displaced supercells, with Born charges found by perturbation theory in our DFT code with PBEsol+U, on the crystal as relaxed in that, with a U of 3.9 eV on Mn.", "The forces are those of the antiferromagnetic state that was calculated, at 0 K. Heat that the spins carry is left out, and so is their scattering of phonons. That scattering would lower the lattice's part, above all where the spins are disordered. In our test at 300 K, MnF₂, MnO and MnTe, and NiO and Fe₂O₃ with a U, came out at 0.7 to 1.4 times their measured conductivities, but Cr₂O₃ at 3.4 times.", "The strongest bonds set the cubic forces' share, which says little of a loosely held atom.", "The carriers' medians are weighted by the heat that each mode carries, and that of the free path needn't be the product of the other two. These medians follow whichever modes still carry the heat, so more scattering can raise them.", "Branches are counted from the lowest at each wavevector.", "The phonons' mesh has 490 wavevectors, and a listed mode's share of the heat is that of all its equivalent wavevectors together. The modes nearest Γ also stand for the longer waves that the mesh misses, so their shares, and those of the lowest frequencies, depend on the mesh.", "Tunnelling between branches is in the conductivity, and is left out of the shares of the heat and of the medians.", "The 4f levels of Nd, which scatter phonons and hold heat in a real crystal, are left out.", "An element's sites are numbered in the order in which the structure lists them.", "The heat capacity and the diffusivity too are the vibrations' alone.", "Wavevectors q are in the reciprocal axes of the conventional cell.", "Our tests of these vibrations against measurement had no crystal with a partly filled 4f shell in the core.", "The remaining notes are on the crystal's structure and ground state.", "Nd is calculated as trivalent, with its 4f electrons held in the core, so their moment and levels are left out. Its PAW file is pslibrary's, regenerated with an added f projector that was set by agreement with VASP.", "r²SCAN can choose the wrong magnetic order, or give one to a crystal that really has none."], "caution": "The crystal's structure or ground state is in some doubt; see the notes after the results.", "structure": {"cell": {"a": 7.911, "c": 13.772}, "sites": [["Ba", "4a", 0, 0, 0.25], ["Nd", "8h", 0.1618, 0.6618, 0], ["Mn", "4b", 0, 0.5, 0.25], ["S", "4c", 0, 0, 0], ["S", "16l", 0.1509, 0.6509, 0.3668]], "relaxed_in": "r²SCAN", "starting_structure": "a measured one from the Crystallography Open Database"}, "values": {"conductivity_W_per_m_K": 1.3, "conductivity_by_axis_W_per_m_K": {"a": 1.3, "b": 1.3, "c": 1.2}, "isotopically_pure_conductivity_W_per_m_K": 1.3, "conductivity_in_100_nm_grains_W_per_m_K": 1.0, "conductivity_by_axis_within_one_100_nm_grain_W_per_m_K": {"a": 1.1, "b": 1.1, "c": 0.95}, "frequency_below_which_heat_is_carried_in_100_nm_grains_cm-1": {"50%": 48, "90%": 159}, "percent_of_heat_by_the_lowest_three_branches_in_100_nm_grains": 61, "lattice_thermal_diffusivity_mm2_per_s": 0.78, "isochoric_heat_capacity_MJ_per_m3_K": 1.62, "heat_carriers": {"median_free_path_nm": 14, "median_speed_km_per_s": 2.3, "median_lifetime_ps": 5.8, "percent_of_heat_capacity_that_carries_half_the_heat": 0.67}, "frequency_below_which_heat_is_carried_cm-1": {"50%": 40, "90%": 141}, "percent_of_heat_by_frequency_cm-1": {"0 to 20": 12, "20 to 40": 37, "40 to 60": 20, "60 to 80": 5, "80 to 100": 7, "100 to 120": 5, "120 to 140": 4, "140 to 160": 3, "160 to 180": 2, "180 to 200": 1, "over 200": 5}, "percent_of_heat_by_branch": {"1": 19, "2": 25, "3": 25, "4": 2, "5": 1, "6": 1, "7 to 54": 28}, "modes_that_carry_the_most_heat": [{"branch": 3, "at": "q = (1/7, 0, 0)", "equivalent_wavevectors": 4, "frequency_cm-1": 27, "speed_km_per_s": 4.4, "lifetime_ps": 20, "percent_of_heat": 6.1}, {"branch": 2, "at": "q = (1/7, 0, 0)", "equivalent_wavevectors": 4, "frequency_cm-1": 17, "speed_km_per_s": 2.8, "lifetime_ps": 46, "percent_of_heat": 5.4}, {"branch": 3, "at": "q = (1/7, 0, 1/5)", "equivalent_wavevectors": 8, "frequency_cm-1": 34, "speed_km_per_s": 4.2, "lifetime_ps": 9.5, "percent_of_heat": 4.0}, {"branch": 1, "at": "q = (1/7, 0, 1/5)", "equivalent_wavevectors": 8, "frequency_cm-1": 20, "speed_km_per_s": 2.5, "lifetime_ps": 26, "percent_of_heat": 3.9}, {"branch": 3, "at": "q = (0, 0, 1/5)", "equivalent_wavevectors": 2, "frequency_cm-1": 23, "speed_km_per_s": 4.6, "lifetime_ps": 32, "percent_of_heat": 3.7}, {"branch": 2, "at": "q = (1/7, 0, 1/5)", "equivalent_wavevectors": 8, "frequency_cm-1": 21, "speed_km_per_s": 2.6, "lifetime_ps": 19, "percent_of_heat": 3.2}, {"branch": 3, "at": "q = (1/7, 1/7, 1/5)", "equivalent_wavevectors": 8, "frequency_cm-1": 44, "speed_km_per_s": 4.1, "lifetime_ps": 7.2, "percent_of_heat": 2.7}, {"branch": 3, "at": "q = (1/7, 1/7, 0)", "equivalent_wavevectors": 4, "frequency_cm-1": 40, "speed_km_per_s": 4.3, "lifetime_ps": 10, "percent_of_heat": 2.5}], "heat_capacity_weighted_anharmonic_linewidth_percent_of_frequency": 3.9, "cubic_forces_at_classical_thermal_displacements_percent_of_harmonic": 18, "four_phonon_percent_of_heat_carrying_phonons_scattering": 10, "tunnelling_percent_of_conductivity": 20}, "ground_state": {"method": "r²SCAN", "program": "our DFT code", "energy_above_hull_meV_per_atom": 8, "magnetic_order_without_4f_moments": "antiferromagnetic"}, "notes_on_the_results": {"notes": ["The conductivity would be 10% higher without four-phonon scattering, and unchanged in the relaxation-time approximation.", "Our own correction for the longest sound waves, which phono3py's mesh samples poorly, gives 12% of the conductivity.", "The grains' walls are taken to scatter every phonon. The conductivity in grains includes 0.25 W/(m K) of tunnelling, which was calculated again with the walls' scattering added to the modes' widths. The values by axis within one grain include tunnelling.", "Tunnelling isn't calculated again for the mean values without four-phonon scattering and with one isotope of each element, but is held at 0.25 W/(m K).", "By the fitted force constants, the lowest optical mode at Γ is 59 cm⁻¹, moving the atoms mostly along c, with 91% of its kinetic energy on Ba; and the lowest mode of the waves that double the cell, at the zone-boundary point q = (0, 0, 1), is 45 cm⁻¹, moving the atoms mostly perpendicular to c, with 62% of its kinetic energy on Nd and 22% on S (17% on S2). A mode can be low because its atoms are heavy, so these shares needn't show which atom is held most loosely.", "A separate calculation of its harmonic spectrum, by frozen waves, found no imaginary mode at its own wavevectors.", "The remaining notes are on the crystal's structure and ground state.", "Without a U, the gap in r²SCAN of a compound with moments on an open d shell can be several times too narrow."]}, "run_times": {"this_property": ["Drawing of randomly displaced supercells: 1 s on 4 vCPUs (Intel Xeon).", "Our DFT code, r²SCAN single point, 70 runs (spin-polarised): from 14 s (54 atoms, 4 k-points) to 2.0 min (90 atoms, 12 k-points) on 16 vCPUs, summing to 46 min.", "Our DFT code, PBEsol+U single point, 2 runs (18 atoms, spin-polarised): 15 s (3×3×3 k-mesh) and 48 s (5×5×5 k-mesh) on 4 vCPUs (AMD EPYC).", "Our DFT code, PBEsol+U relaxation (18 atoms, 3×3×3 k-mesh, spin-polarised, 6 steps): 1.7 min on 4 vCPUs (AMD EPYC).", "Our DFT code, PBEsol+U single point with band energies, 3 runs (18 atoms, 5×5×5 k-mesh, spin-polarised): from 26 s (bands at 21 k-points) to 37 s (bands at 41 k-points) on 16 vCPUs (AMD EPYC), summing to 92 s.", "Our DFT code, PBEsol+U DFPT permittivity and Born charges with their ground state (18 atoms, 75 k-points, 144-point k-mesh for the field's response in a reduced basis, spin-polarised): 6.9 min on 16 vCPUs (AMD EPYC).", "phono3py and FourPhonon, phonon Boltzmann transport with three-phonon scattering and randomly sampled four-phonon processes, after a fit of force constants to given forces (18 atoms, 490 three-phonon q-points): 5.1 min on 16 vCPUs (AMD EPYC).", "Together these used 16 vCPU-hours."]}}